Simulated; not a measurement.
{"formula": "Y2RuGa2", "space_group": "C2/m", "property": "plasma frequency and Fermi velocity", "method": {"name": "r²SCAN", "program": "The DFT code and BoltzTraP2 26.3.1", "known_error": "In our tests on 28 metals, its plasma frequencies missed the measured ones by 13% in the median and were mostly too high, most of all in the magnets Fe and FeSn, at 1.7 and 2.6 times the measured."}, "notes": ["BoltzTraP2 interpolated the bands from 796 irreducible k-points. The sums over the Fermi surface are at 300 K, without spin–orbit coupling. The plasma frequency is Drude's, unscreened. All electrons are taken to have one mean free path λ, which isn't calculated. Correlations that make electrons heavier are left out."], "structure": {"cell": {"a": 10.412, "b": 4.348, "c": 10.53, "beta": 117.96}, "sites": [["Y", "4i", 0.0069, 0, 0.33], ["Y", "4i", 0.1905, 0, 0.1125], ["Ru", "4i", 0.2782, 0, 0.6316], ["Ga", "4i", 0.3507, 0, 0.4331], ["Ga", "4i", 0.4912, 0, 0.1184]], "relaxed_in": "r²SCAN", "starting_structure": "a calculated one from the Alexandria database"}, "values": {"plasma_frequency_eV": 2.4, "rms_fermi_velocity_1e5_m_per_s": 2.69, "resistivity_times_mean_free_path_1e-16_ohm_m2": 24.6, "lowest_plasma_frequency_eV": 2.21, "highest_plasma_frequency_eV": 2.64, "resistivity_times_mean_free_path_along_best_axis_1e-16_ohm_m2": 22.7, "resistivity_times_mean_free_path_along_worst_axis_1e-16_ohm_m2": 28.4}, "ground_state": {"method": "r²SCAN", "program": "dft", "energy_above_hull_meV_per_atom": 12, "magnetic_order": "none"}, "notes_on_the_results": {"notes": ["The plasma frequency is 2.64 eV along b, 2.33 at 5° from the normal to the bc plane and 2.21 at 5° from c, with a root mean square of 2.40. On their own k-mesh, these sums have 0.64 states per eV and atom at the Fermi level.", "The resistivity times λ is 22.7 × 10⁻¹⁶ Ω m² along b, 23.3 at 11° from a and 28.4 at 11° from the normal to the ab plane, with a harmonic mean of 24.6."]}, "run_times": {"this_property": ["r²SCAN single point with band energies, 5 runs (10 atoms, 240 k-points): from 13 s (bands at 128 k-points) to 26 s (bands at 796 k-points) on 16 vCPUs (AMD EPYC), summing to 1.7 min.", "BoltzTraP2, band interpolation and Boltzmann transport, 3 runs (10 atoms, 8 bands): from 3 s (128 irreducible k-points) to 4 s (796 irreducible k-points) on 4 vCPUs (AMD EPYC), summing to 10 s.", "Together these used 28 vCPU-minutes."]}}